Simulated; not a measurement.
{"formula": "C11H9F3N2O3", "space_group": "P-1", "property": "spin–orbit splittings at the band edges", "method": {"name": "r²SCAN with spin–orbit coupling", "program": "dft", "known_error": "In our tests on 11 semiconductors with no atom heavier than tellurium, r²SCAN's split-off energies were typically 5% under the measured ones (in Carrier and Wei, arXiv:cond-mat/0403409), while its gaps are usually too narrow, and its spin splittings have had only one test against measurement (Sakano et al., arXiv:1205.3005)."}, "notes": ["The bands, and so the gap, were made self-consistent with spin–orbit coupling, with no atom moved.", "The crystal has an inversion, which with time reversal keeps every level twofold, so no band's spins are split.", "Coordinates of k are in the reciprocal axes of the conventional cell.", "The remaining notes are on the crystal's structure and ground state.", "In a crystal of molecules, the gap in r²SCAN+rVV10 was typically 35 to 45% narrower than by G₀W₀ in our tests."], "structure": {"cell": {"a": 5.456, "b": 7.6, "c": 14.86, "alpha": 100.77, "beta": 93.36, "gamma": 114.59}, "sites": [["C", "2i", -0.0133, 0.2172, 0.3096], ["C", "2i", 0.0196, 0.5989, 0.8157], ["C", "2i", 0.0798, 0.8251, 0.6057], ["C", "2i", 0.0958, 0.6562, 0.7268], ["C", "2i", 0.2304, 0.739, 0.5589], ["C", "2i", 0.2278, 0.7527, 0.1641], ["C", "2i", 0.2477, 0.5726, 0.6782], ["C", "2i", 0.262, 0.5846, 0.1953], ["C", "2i", 0.2686, 0.3312, 0.098], ["C", "2i", 0.3166, 0.6139, 0.5941], ["C", "2i", 0.3421, 0.1988, 0.0307], ["H", "2i", 0.0167, 0.9224, 0.5764], ["H", "2i", 0.1007, 0.1497, 0.2714], ["H", "2i", 0.181, 0.5729, 0.8492], ["H", "2i", 0.2013, 0.1423, 0.9658], ["H", "2i", 0.3103, 0.4737, 0.7066], ["H", "2i", 0.3292, 0.071, 0.0571], ["H", "2i", 0.363, 0.6448, 0.2674], ["H", "2i", 0.4345, 0.5497, 0.5567], ["H", "2i", 0.4532, 0.7192, 0.9834], ["O", "2i", 0.0146, 0.2471, 0.1208], ["O", "2i", 0.2153, 0.883, 0.4361], ["O", "2i", 0.433, 0.7007, 0.4292], ["N", "2i", 0.2975, 0.7773, 0.4689], ["N", "2i", 0.4207, 0.514, 0.136], ["F", "2i", 0.0757, 0.8168, 0.2168], ["F", "2i", 0.1016, 0.6955, 0.0755], ["F", "2i", 0.4681, 0.9096, 0.169]], "relaxed_in": "r²SCAN+rVV10", "starting_structure": "a measured one from the Crystallography Open Database"}, "values": {"r²SCAN_gap_without_the_coupling_eV": 2.64, "r²SCAN_gap_with_the_coupling_eV": 2.64, "valence_top_at": "zone-boundary point k = (0, 0.5, 0)", "conduction_bottom_at": "near k = (0.35, −0.15, 0.37)", "valence_spin_splitting_meV": 0, "valence_spin_splitting_coefficient_α_eV_Å": 0, "conduction_spin_splitting_meV": 0, "conduction_spin_splitting_coefficient_α_eV_Å": 0}, "ground_state": {"method": "r²SCAN+rVV10", "program": "dft", "energy_above_hull_meV_per_atom": 389, "magnetic_order": "none"}, "notes_on_the_results": {"notes": ["Without the coupling, neither edge is a threefold level that lies clear of the other bands, so no split-off energy is given.", "The remaining notes are on the crystal's structure and ground state.", "Its volume ends 10% smaller than in the measured structure from which it began. The calculation leaves out thermal and zero-point expansion."]}, "run_times": {"this_property": ["r²SCAN single point, 2 runs (56 atoms): 14 s (96 k-points) and 18 s (24 k-points) on 16 vCPUs.", "r²SCAN single point with band energies, 2 runs (56 atoms, 24 k-points): 11 s (bands at 46 k-points) and 17 s (bands at 84 k-points) on 16 vCPUs (AMD EPYC).", "r²SCAN+SOC single point with band energies (56 atoms, 24 k-points, with a search for the band edges over many further k-points): 32 s on 16 vCPUs (Intel Xeon).", "Together these used 25 vCPU-minutes."]}}